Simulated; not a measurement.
{"formula": "RbTl2AsBr6", "space_group": "R-3", "property": "effective masses", "method": {"name": "r²SCAN+rVV10 without spin–orbit coupling or phonons, as the bare bands' conductivity masses, averaged over each edge's carriers at 300 K", "program": "The DFT code and BoltzTraP2 26.3.1", "known_error": "We have no test on bands as narrow as its holes', whose masses depend strongly on the functional, and whose real carriers often hop as small polarons, while in our tests the electrons' masses of 12 semiconductors were 8% off HSE06's."}, "notes": ["A carrier's mass is the harmonic mean over directions.", "The distance to the next band is the least at one k-point, among the states within 0.1 eV of the edge.", "Spin–orbit coupling on its heavy atoms can change the masses markedly.", "Coordinates of k are in the reciprocal axes of the conventional cell.", "The remaining notes are on the crystal's structure and ground state.", "Without spin–orbit coupling, the gap in r²SCAN+rVV10 of a halide of Tl or Pb is typically about 10% too narrow.", "With spin–orbit coupling a gap in r²SCAN+rVV10 is usually too narrow, so it needn't be nearer the real one than the gap without."], "structure": {"cell": {"a": 8.417, "c": 17.457}, "sites": [["Rb", "3a", 0, 0, 0], ["Tl", "6c", 0, 0, 0.2692], ["As", "3b", 0, 0, 0.5], ["Br", "18f", 0.03, 0.2712, 0.5874]], "relaxed_in": "r²SCAN+rVV10", "starting_structure": "a calculated one from the Alexandria database"}, "values": {"electron_mass_mₑ": 1.3, "electron_masses_by_direction_mₑ": {"in the ab plane": 1.5, "along c": 1.1}, "electron_density_of_states_mass_mₑ": 2.7, "effective_density_of_conduction_states_at_300_K_per_cm3": 1.1e+20, "conduction_bottom_at": "zone-boundary point k = (0.5, 0, 0.5)", "distance_to_the_next_conduction_band_eV": 0.08, "hole_mass_mₑ": 3.7, "hole_masses_by_direction_mₑ": {"in the ab plane": 5.1, "along c": 2.4}, "hole_density_of_states_mass_mₑ": 5.0, "effective_density_of_valence_states_at_300_K_per_cm3": 2.8e+20, "valence_top_at": "zone-boundary point k = (0, 0, 1.5)", "distance_to_the_next_valence_band_eV": 0.17}, "ground_state": {"method": "r²SCAN+rVV10", "program": "dft", "energy_above_hull_meV_per_atom": 69, "magnetic_order": "none"}, "notes_on_the_results": {"notes": ["The remaining notes are on the crystal's structure and ground state.", "The crystal's relaxation began in space group R3 with 10 atoms in the primitive cell, and ended within 0.03 Å of the higher symmetry of space group R-3."]}, "run_times": {"this_property": ["r²SCAN+rVV10 single point with band energies (10 atoms, 3×3×3 k-mesh, bands at 30 k-points): 18 s on 4 vCPUs (Intel Xeon).", "r²SCAN+rVV10 single point with band energies, 4 runs (10 atoms, 3×3×3 k-mesh): from 23 s to 53 s (both of those: bands at 320 k-points) on 16 vCPUs (Intel Xeon), summing to 2.3 min.", "BoltzTraP2, band interpolation and Boltzmann transport (10 atoms, 6 bands, 484 irreducible k-points): 6 s on 4 vCPUs (AMD EPYC).", "Together these used 39 vCPU-minutes."]}}